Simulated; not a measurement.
{"formula": "La2O3", "space_group": "P-3m1", "property": "the elastic constants, and the bulk, shear and Young's moduli, in a hybrid", "method": {"name": "small strains in a hybrid, starting from the crystal as relaxed in PBE0", "program": "dft", "run_in": "PBE0", "as_run": ["The DFT code strained the relaxed crystal in PBE0. Its stresses are corrected for a coarse k-mesh by runs of r²SCAN."], "by_quantity": ["bulk modulus: PBE0, Hill's mean"], "in_general": "The crystal is strained slightly along each independent direction, in the hybrid that relaxed it and its own magnetic order. Each cell's atoms are relaxed on a coarse k-mesh, and r²SCAN's change of stress on a fine one corrects for that, except in a magnetic or correlated insulator, or where a strain nearly closes r²SCAN's gap. The moduli are Hill's means at 0 K. The DFT code relaxes the crystal and each strained cell's atoms, and gives the stresses. Our own scripts combine them and fit the constants."}, "notes": ["The DFT code strained the relaxed crystal in PBE0. Its stresses are corrected for a coarse k-mesh by runs of r²SCAN."], "caution": "Some of these results are doubtful; see the notes after them.", "values": {"bulk_modulus_in_GPa": 123, "shear_modulus_in_GPa": 42, "Young's_modulus_in_GPa": 114}, "structure": {"cell": {"a": 3.921, "c": 6.137}, "sites": [["La", "2d", "1/3", "2/3", 0.2473], ["O", "1a", 0, 0, 0], ["O", "2d", "1/3", "2/3", 0.6455]], "relaxed_in": "PBE0", "starting_structure": "a calculated one from the Materials Project"}, "notes_on_the_results": {"notes": ["Elastic constants in GPa (atoms relaxed under strains of about 1%, x along a and y in the plane of a and b): C₁₁ = 216, C₁₂ = 127, C₁₃ = 84.0, C₃₃ = 138, C₄₄ = 63.5, C₁₄ = 34.6.", "A polycrystal, by Hill's mean: bulk modulus 123 GPa, shear modulus 42.2 GPa, Young's modulus 114 GPa, Poisson's ratio 0.35. The crystal is so anisotropic that the mean is only a rough guide, since Reuss's and Voigt's bounds put the shear modulus between 31.9 and 52.6 GPa.", "Held at PBE0's lattice and not its own, and with its atoms relaxed, r²SCAN gives a bulk modulus of 126 GPa and a shear modulus of 43.8 GPa."]}, "run_times": {"this_calculation": ["r²SCAN relaxation in a fixed cell for the elastic constants, 5 runs (5 atoms, 288 k-points): from 12 s to 24 s (both of those: 4 steps) on 4 vCPUs, summing to 95 s.", "PBE0 relaxation in a fixed cell for the elastic constants, 4 runs (5 atoms, 48 k-points): from 4 s (2 steps) to 13 s (3 steps) on 16 vCPUs, summing to 26 s.", "r²SCAN single point for the elastic constants, 8 runs (5 atoms): from 4 s (48 k-points) to 12 s (288 k-points) on 4 vCPUs, summing to 53 s.", "Together these used 17 vCPU-minutes."]}}